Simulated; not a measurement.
{"formula": "PtN2", "space_group": "Pa-3", "property": "point defect", "of": {"defect": "N vacancy"}, "method": {"name": "r²SCAN supercell at one k-point, searched from several starting structures in PBEsol, corrected for its size, and set against HSE06's band edges", "program": "VASP 6.6.1, with our DFT code for the band edges and the permittivity, and pydefect 0.10.1 for the correction", "known_error": "Seven anion vacancies' levels were 0.6 eV from measured ones on average; formation energies were 0.5 eV off for Schottky and Frenkel pairs, nearly all in halides, and a like calculation of neutral oxygen vacancies was 0.8 eV off."}, "notes": ["This method has missed carriers that trap themselves on low-spin Co in its oxides, so it may miss one on Pt here, and a level near a band edge may in truth be deeper.", "In such a compound of Pt, HSE06's gap may be too wide as well as too narrow, and the levels' depths err with it. The edges' error also passes into the formation energies of charged states, and of those with a shallow or localised carrier.", "The remaining notes are on the crystal's structure and ground state.", "The gap in r²SCAN is typically 20 to 30% too narrow, by our tests."], "caution": "Some of these results are doubtful; see the notes after them.", "structure": {"cell": {"a": 4.82}, "sites": [["Pt", "4a", 0, 0, 0], ["N", "8c", 0.4151, 0.4151, 0.4151]], "relaxed_in": "r²SCAN", "starting_structure": "a calculated one from the Open Quantum Materials Database"}, "values": {"host_band_gap_eV": 2.45, "stable_charges": [1, 0, -1, -2], "further_charges_may_be_stable": true, "transition_levels": [{"charges": "+1/0", "above_valence_band_eV": 0.78, "below_conduction_band_eV": 1.67}, {"charges": "0/-1", "above_valence_band_eV": 1.35, "below_conduction_band_eV": 1.1}, {"charges": "-1/-2", "above_valence_band_eV": null, "below_conduction_band_eV": null}], "formation_energy_with_fermi_level_at_valence_band_top_eV": {"+1": 1.87, "0": 2.64, "-1": 3.99, "-2": null}, "formation_energy_with_fermi_level_in_mid_gap_eV": 2.64, "growth_for_these_energies": {"chemical_potentials_from_elements_at_0_K_eV": {"N": 0.0}, "in_equilibrium_with": ["the phases into which the crystal would decompose, in its place"]}, "unpaired_electrons": {"+1": 0, "0": 1, "-1": 0, "-2": 1}, "capture_of_a_carrier": {"charge_before": -1, "captures": "hole", "zero_phonon_line_eV": 1.35, "relaxation_energy_eV": 0.05, "mean_phonon_energy_meV": null, "huang_rhys_factor": null, "classical_barrier_to_nonradiative_capture_eV": null, "emission_peak_if_radiative_eV": 1.29, "emission_width_at_300_K_eV": 0.12}}, "ground_state": {"method": "r²SCAN", "program": "our DFT code", "energy_above_hull_meV_per_atom": 359, "magnetic_order": "none"}, "notes_on_the_results": {"notes": ["Charges from +3 to −3 were calculated, in a supercell of 96 atoms whose images lie 9.6 Å apart. There, at one mean-value k-point, away from Γ, VASP relaxed 13 defect structures with PBEsol, and then, with r²SCAN, the best at each charge that the defect held. A relaxation stops, often at its first step in the second functional, once it is predicted to gain under 4 meV more in the first or 8 meV in the second, and that gain is counted. One that runs out of steps may have up to 50 meV left. The size correction (after Kumagai and Oba) uses a static permittivity of 19.2.", "Aligned by the mean electrostatic potential, HSE06's valence-band top lies 0.46 eV below r²SCAN's, and its conduction-band bottom 0.37 eV above r²SCAN's, whose gap is 1.62 eV with the supercell's settings. These values leave out spin–orbit coupling, which narrows the ground state's gap by 0.02 eV. Unless it is said below, a deep level stays put while those edges move, so its depth changes by that edge's shift.", "At a charge of −2 the electron has a wide orbital made of the band's own states, so that electron's energy is counted from the conduction-band bottom, and moves with it from r²SCAN to HSE06. It isn't clear whether one of its orbitals shifts with a band edge from r²SCAN to HSE06, which leaves its level (−1/−2) unsettled.", "At a charge of +1, its nearest N (at first 1.42 Å away) moves about 0.15 Å inwards. At a charge of 0, with one unpaired electron and 37% of the atoms' spin on one N, its nearest N (at first 1.42 Å away) moves by under 0.05 Å on average. At a charge of −1, its nearest N (at first 1.42 Å away) moves by under 0.05 Å on average. At a charge of −2, with one unpaired electron and 61% of the atoms' spin on one Pt and one N, its nearest N (at first 1.42 Å away) moves by under 0.05 Å on average.", "By these energies the crystal can't form from N₂ at 1000 K and 1 bar (−1.03 eV for N), so, of the growths that its competing phases allow, the one that needs the least of that gas is taken, whether or not it is the best. These energies put the crystal 349 meV per atom above its competing phases of other formulas, so it is taken as level with them, which narrows the chemical potentials' range or fixes them.", "At a charge of −1 the defect can capture a hole from the valence-band top, which frees 1.35 eV. The atoms then move, by 0.8 amu^½ Å in mass-weighted distance, and give 0.05 eV to phonons, so the emission peaks at 1.29 eV. They relax too little within the cell for the phonons' energy to be told from noise, but by a classical estimate the band is 0.12 eV wide at half its height at 300 K. As it came, that energy is 48 meV, for a Huang–Rhys factor of 1.1, which is only for information. The two states' parabolas cross 7.9 eV up, which is the classical barrier to capture without light. Any error in HSE06's gap passes into these energies. With so little relaxation the barrier can't be told from noise either. In our tests in GaN, this method's emission peaks were 0.15 to 0.9 eV too low.", "These numbers aren't settled, and are only for information. With the Fermi level at the valence-band top, the formation energy came out at 6.19 eV at a charge of −2. Counted from the valence-band top, the runs put the level (−1/−2) at 2.20 eV.", "With the Fermi level at the valence-band top, the formation energy is 9.14 eV at a charge of −3. By these runs that charge is never stable, and in a larger cell the defect may not keep it.", "No growth is in equilibrium with so unstable a crystal. Its own atoms' chemical potentials are on average 0.35 eV higher than those that are used, and one element's may be many times that, which would shift the formation energies, but not the levels.", "The remaining notes are on the crystal's structure and ground state.", "Learned potentials relaxed some other structures of this formula and put them higher, and DFT didn't calculate them, so one may still be lower."]}, "run_times": {"this_property": ["Our DFT code, r²SCAN single point (12 atoms, 5×5×5 k-mesh): 3 s on 4 vCPUs (AMD EPYC 9R45).", "Our DFT code, HSE06 single point with band energies (12 atoms, 5×5×5 k-mesh, bands at 2 k-points): 32 s on 16 vCPUs (AMD EPYC).", "Our DFT code, r²SCAN single point with band energies (12 atoms, 250 k-points, bands at 4 k-points): 4 s on 4 vCPUs (AMD EPYC 9R45).", "Our DFT code, r²SCAN DFPT Γ-point phonons, permittivity and Born charges with their ground state (12 atoms, 128 k-points, 432-point k-mesh for the density and further k-points of its own for the field's response): 42 s on 4 vCPUs (AMD EPYC 9R45).", "pydefect, finite-size charge corrections, 16 runs: 2 to 3 s each on 4 vCPUs (Intel Xeon), summing to 36 s.", "Its runs, timed or not, include those on the perfect crystal, and any on an element, but not those behind its hull of competing phases."]}}